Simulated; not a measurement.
{"material": "amorphous Ti₀.₈Sc₀.₂O₁.₉ on GaN", "family": "amorphous insulators on GaN and silicon carbide", "design": {"channel": "GaN", "host": "Ti", "guest": "Sc", "share": 0.2, "nitrogen": 0}, "what": "one cell of amorphous Ti₀.₈Sc₀.₂O₁.₉", "formula": "Sc8Ti32O76", "method": "Quenched from the melt with the learned potential PET-MAD, which also gave the vibrations, and relaxed with its cell in r²SCAN (our DFT code). The gap with vibrations is from one snapshot, so its difference from the gap at rest is noisy. A gap is at Γ. It passes over one filled level for every 20 anions, and up to as many empty ones that are spread over fewer than ten atoms. Our DFT code is version 0.2.0, and VASP is version 6.6.1, in our patched build r10. PET-MAD gives forces in two ways, as the gradient of its energy and by a quicker direct prediction, which needn't agree with it. This cell was quenched with the gradient, and the glasses in the method's own check against measurements with the direct forces. The optical permittivity is from r²SCAN in VASP.", "check_against_measurements": {"summary": "Barriers for holes were compared with 18 photoemission values from three groups, mostly of simple oxides on GaN. A change of insulator within one group's values was 0.63 eV off, against 1.03 eV for predicting no change, but among the metal oxides alone it was hardly better than predicting no change. Barriers for electrons failed the same check (1.6 eV off, no better than no change), and oxynitrides, the interface's own dipole and the other properties are unchecked.", "properties": {"barrier for holes": {"bar": "missed, with an error in a change of 0.63 eV, where 0.5 was allowed and predicting no change gives 1.03", "least_change_taken_as_resolved": "0.65 eV"}}, "failed": {"barrier for electrons": "an error in a change of 1.63 eV, against a bar of 0.50 and 1.60 for predicting no change"}}, "known_limit": "Against 12 measured cases on GaN and SiC, ten of this method's conduction edges were within about 0.8 eV, as often high as low. MgO's was about 3 eV too low, and that of an oxide of Al and Ti 1.5 eV too high. So a change in the barrier for electrons between insulators was no better than predicting none.", "caveats": ["By our own rule, a cell is partly crystallised if its cations' strongest Bragg peak is over half a perfect crystal's. Glassy ones have 0.15 to 0.4 of it, and some lie between.", "The hybrid's gaps of these glasses can miss those of real films by about 2 eV either way. Silica's is 9.9 eV against a measured 8.9 (Afanas'ev and Stesmans, 2000), and MgO's barriers on GaN are 2.3 eV for holes and 0.1 for electrons, against a measured 1.2 and 2.8 (Supardan and colleagues, 2019)."], "quench_ps": 13.8, "partly_crystallised": false, "density_g_cm3": 3.43, "optical_permittivity_zz": 4.619, "gap_ev": {"r2scan": 3.275, "hse06": 4.475, "dielectric_dependent_pbe0": 4.918, "dielectric_dependent_pbe0_with_vibrations": 4.728}, "cations": {"Sc": {"anions_around": 6.125, "median_bond_angstrom": 2.128}, "Ti": {"anions_around": 5.469, "median_bond_angstrom": 1.936}}, "largest_force_left_ev_angstrom": 0.045, "structure_from_learned_potential": {"lattice_angstrom": [[11.459, 0.0, 0.0], [0.0, 11.459, 0.0], [0.0, 0.0, 11.459]], "sites_fractional": [["Sc", 0.3132, 0.5567, 0.9902], ["O", 0.7398, 0.4816, 0.809], ["O", 0.72, 0.3409, 0.3864], ["O", 0.5272, 0.7366, 0.451], ["O", 0.4166, 0.0023, 0.5098], ["O", 0.5747, 0.3223, 0.5723], ["Ti", 0.571, 0.8693, 0.005], ["Sc", 0.7432, 0.6197, 0.0852], ["O", 0.2869, 0.7866, 0.5848], ["Ti", 0.9709, 0.8159, 0.2278], ["O", 0.545, 0.0105, 0.9347], ["O", 0.8659, 0.1281, 0.3673], ["Ti", 0.1029, 0.3667, 0.8642], ["Ti", 0.337, 0.5076, 0.7228], ["O", 0.3391, 0.5979, 0.1633], ["O", 0.1288, 0.2244, 0.7952], ["O", 0.6775, 0.0566, 0.7629], ["Ti", 0.0543, 0.5416, 0.6478], ["O", 0.4493, 0.5149, 0.361], ["O", 0.2387, 0.113, 0.6374], ["Ti", 0.6794, 0.7333, 0.3211], ["Sc", 0.7493, 0.3451, 0.2028], ["O", 0.8222, 0.5053, 0.2236], ["O", 0.5532, 0.0221, 0.3181], ["Sc", 0.8415, 0.225, 0.5128], ["Ti", 0.4245, 0.2699, 0.0496], ["O", 0.5869, 0.8897, 0.6257], ["O", 0.3269, 0.3243, 0.171], ["O", 0.1231, 0.5014, 0.2551], ["O", 0.1304, 0.9297, 0.6858], ["O", 0.1347, 0.8277, 0.2332], ["O", 0.4609, 0.4386, 0.017], ["O", 0.4792, 0.1259, 0.119], ["O", 0.3368, 0.3614, 0.6844], ["Ti", 0.0759, 0.1002, 0.6873], ["Ti", 0.2864, 0.9643, 0.5924], ["O", 0.9355, 0.3484, 0.4204], ["O", 0.9539, 0.8199, 0.3879], ["O", 0.9508, 0.053, 0.7841], ["Ti", 0.3017, 0.245, 0.3038], ["Ti", 0.5502, 0.383, 0.4097], ["O", 0.1636, 0.6384, 0.0425], ["Ti", 0.8001, 0.4769, 0.4512], ["O", 0.4198, 0.2832, 0.3989], ["O", 0.9058, 0.5874, 0.9925], ["O", 0.0794, 0.7507, 0.8495], ["Ti", 0.6214, 0.1894, 0.6731], ["Sc", 0.7408, 0.0319, 0.2877], ["O", 0.1917, 0.6023, 0.7094], ["O", 0.0248, 0.3917, 0.9953], ["Sc", 0.9805, 0.4789, 0.1484], ["Ti", 0.1951, 0.9665, 0.3105], ["Ti", 0.605, 0.415, 0.914], ["Ti", 0.5196, 0.97, 0.7707], ["O", 0.4527, 0.8634, 0.1032], ["Ti", 0.0265, 0.7015, 0.9885], ["O", 0.7656, 0.6553, 0.4354], ["O", 0.345, 0.8872, 0.3015], ["Ti", 0.8216, 0.1278, 0.8157], ["Ti", 0.9115, 0.7275, 0.5041], ["Ti", 0.188, 0.6493, 0.2278], ["O", 0.7129, 0.1716, 0.1771], ["Ti", 0.6403, 0.4512, 0.6567], ["O", 0.5888, 0.2618, 0.9872], ["O", 0.6544, 0.1081, 0.5171], ["O", 0.6913, 0.8778, 0.3979], ["O", 0.0766, 0.072, 0.2568], ["O", 0.5956, 0.6388, 0.2074], ["O", 0.7922, 0.7467, 0.216], ["O", 0.5447, 0.8133, 0.8487], ["O", 0.7999, 0.4261, 0.5974], ["O", 0.7906, 0.21, 0.6759], ["O", 0.2382, 0.4463, 0.8757], ["O", 0.0315, 0.7157, 0.6184], ["O", 0.6271, 0.6467, 0.6821], ["O", 0.6302, 0.5062, 0.4958], ["Ti", 0.1504, 0.7745, 0.7055], ["O", 0.4779, 0.1285, 0.7193], ["O", 0.619, 0.3144, 0.7805], ["Ti", 0.6309, 0.1187, 0.0514], ["Ti", 0.5372, 0.6528, 0.827], ["O", 0.7268, 0.7935, 0.0004], ["O", 0.5105, 0.4905, 0.7739], ["O", 0.8085, 0.7931, 0.6021], ["O", 0.006, 0.6648, 0.1862], ["O", 0.6049, 0.5999, 0.9569], ["O", 0.7382, 0.4298, 0.0249], ["O", 0.3869, 0.575, 0.5858], ["O", 0.3774, 0.6392, 0.852], ["O", 0.9588, 0.5613, 0.4904], ["O", 0.1498, 0.2752, 0.354], ["O", 0.8597, 0.2769, 0.882], ["O", 0.342, 0.224, 0.9332], ["O", 0.9373, 0.2986, 0.1934], ["Ti", 0.5681, 0.9837, 0.4787], ["Ti", 0.8597, 0.4305, 0.8982], ["O", 0.3715, 0.9376, 0.74], ["O", 0.3056, 0.0904, 0.2592], ["O", 0.8723, 0.9551, 0.1994], ["O", 0.7849, 0.0573, 0.9698], ["Ti", 0.4344, 0.9827, 0.2196], ["O", 0.9993, 0.1577, 0.571], ["Ti", 0.9981, 0.2006, 0.3021], ["Ti", 0.6549, 0.7557, 0.5725], ["Ti", 0.3701, 0.6887, 0.4815], ["Sc", 0.0849, 0.4311, 0.4143], ["O", 0.5721, 0.3886, 0.2332], ["O", 0.9944, 0.4632, 0.7807], ["O", 0.9613, 0.8386, 0.0436], ["O", 0.181, 0.9663, 0.4603], ["Sc", 0.3219, 0.2098, 0.7575], ["O", 0.661, 0.9594, 0.1239], ["O", 0.2495, 0.6596, 0.3736], ["Ti", 0.48, 0.5231, 0.2112], ["Ti", 0.8154, 0.9211, 0.0509], ["O", 0.1331, 0.434, 0.5771]]}, "structure_after_r2scan": {"lattice_angstrom": [[11.317, 0.235, 0.013], [0.235, 11.419, -0.045], [0.013, -0.045, 11.646]], "sites_fractional": [["Sc", 0.3096, 0.5613, 0.992], ["O", 0.7373, 0.4846, 0.8113], ["O", 0.7183, 0.3485, 0.3855], ["O", 0.5253, 0.7332, 0.4575], ["O", 0.4168, 0.0028, 0.5066], ["O", 0.5764, 0.3298, 0.5731], ["Ti", 0.5693, 0.8737, 0.999], ["Sc", 0.7403, 0.6216, 0.082], ["O", 0.2926, 0.7805, 0.5903], ["Ti", 0.9723, 0.8151, 0.2348], ["O", 0.5467, 0.0154, 0.9296], ["O", 0.8649, 0.1325, 0.3635], ["Ti", 0.1072, 0.3657, 0.8659], ["Ti", 0.3378, 0.5012, 0.7276], ["O", 0.3353, 0.5992, 0.1653], ["O", 0.1271, 0.2235, 0.7903], ["O", 0.6806, 0.0547, 0.7601], ["Ti", 0.0529, 0.5371, 0.6487], ["O", 0.4517, 0.53, 0.37], ["O", 0.2361, 0.1116, 0.6305], ["Ti", 0.6834, 0.7374, 0.3181], ["Sc", 0.7529, 0.3491, 0.2021], ["O", 0.8212, 0.5084, 0.2092], ["O", 0.5539, 0.0373, 0.3194], ["Sc", 0.8426, 0.2222, 0.5134], ["Ti", 0.417, 0.2718, 0.0427], ["O", 0.5886, 0.8909, 0.6213], ["O", 0.3214, 0.3216, 0.1673], ["O", 0.1283, 0.4922, 0.2608], ["O", 0.1332, 0.9282, 0.683], ["O", 0.1377, 0.8234, 0.2369], ["O", 0.4533, 0.4361, 0.0077], ["O", 0.4786, 0.13, 0.115], ["O", 0.3358, 0.3541, 0.6934], ["Ti", 0.0762, 0.0987, 0.684], ["Ti", 0.2909, 0.9593, 0.5918], ["O", 0.9342, 0.3473, 0.4215], ["O", 0.948, 0.8265, 0.3917], ["O", 0.9553, 0.0514, 0.7848], ["Ti", 0.3059, 0.2465, 0.3004], ["Ti", 0.5511, 0.3905, 0.4158], ["O", 0.1469, 0.625, 0.0495], ["Ti", 0.8014, 0.4763, 0.4594], ["O", 0.4252, 0.2925, 0.3926], ["O", 0.9033, 0.5881, 0.9938], ["O", 0.0816, 0.7471, 0.8432], ["Ti", 0.6236, 0.1934, 0.6698], ["Sc", 0.7399, 0.0399, 0.2851], ["O", 0.1921, 0.5959, 0.7052], ["O", 0.0235, 0.3875, 0.9941], ["Sc", 0.9878, 0.4812, 0.1478], ["Ti", 0.2038, 0.9613, 0.31], ["Ti", 0.6004, 0.4145, 0.9142], ["Ti", 0.5284, 0.9732, 0.768], ["O", 0.4485, 0.8719, 0.0933], ["Ti", 0.0238, 0.6976, 0.9757], ["O", 0.7694, 0.653, 0.427], ["O", 0.3585, 0.8864, 0.2954], ["Ti", 0.822, 0.1255, 0.8163], ["Ti", 0.9118, 0.7263, 0.5015], ["Ti", 0.1837, 0.6445, 0.2392], ["O", 0.714, 0.1766, 0.1721], ["Ti", 0.6427, 0.456, 0.6628], ["O", 0.5858, 0.2607, 0.9814], ["O", 0.6576, 0.1123, 0.5166], ["O", 0.6869, 0.8805, 0.3945], ["O", 0.0804, 0.0684, 0.2567], ["O", 0.5935, 0.6493, 0.2096], ["O", 0.7911, 0.7519, 0.2101], ["O", 0.5442, 0.8166, 0.8458], ["O", 0.8031, 0.4215, 0.6023], ["O", 0.7934, 0.2043, 0.6753], ["O", 0.2367, 0.4526, 0.8778], ["O", 0.0348, 0.7148, 0.6126], ["O", 0.6178, 0.6458, 0.6872], ["O", 0.6345, 0.514, 0.5047], ["Ti", 0.1532, 0.7708, 0.6991], ["O", 0.4829, 0.1322, 0.7157], ["O", 0.6221, 0.316, 0.779], ["Ti", 0.6321, 0.1207, 0.0492], ["Ti", 0.5282, 0.6559, 0.8324], ["O", 0.7263, 0.7935, 0.9988], ["O", 0.5073, 0.4925, 0.7792], ["O", 0.8041, 0.7798, 0.6021], ["O", 0.0044, 0.6597, 0.2147], ["O", 0.5949, 0.6034, 0.9621], ["O", 0.7349, 0.4276, 0.0216], ["O", 0.3902, 0.5626, 0.5888], ["O", 0.3676, 0.6472, 0.8553], ["O", 0.9582, 0.5576, 0.4951], ["O", 0.1528, 0.2699, 0.3553], ["O", 0.8581, 0.2742, 0.8805], ["O", 0.3316, 0.2243, 0.9306], ["O", 0.9419, 0.301, 0.1956], ["Ti", 0.5707, 0.9901, 0.4761], ["Ti", 0.8583, 0.4278, 0.9007], ["O", 0.3746, 0.9491, 0.7361], ["O", 0.3092, 0.0906, 0.2595], ["O", 0.8722, 0.957, 0.1984], ["O", 0.7855, 0.0515, 0.9697], ["Ti", 0.4424, 0.9871, 0.2161], ["O", 0.9998, 0.1516, 0.5656], ["Ti", 0.0009, 0.1995, 0.3022], ["Ti", 0.6471, 0.748, 0.574], ["Ti", 0.3735, 0.6743, 0.4846], ["Sc", 0.0851, 0.4267, 0.417], ["O", 0.5713, 0.4011, 0.2329], ["O", 0.9961, 0.4636, 0.7839], ["O", 0.9637, 0.829, 0.0487], ["O", 0.1876, 0.9574, 0.4564], ["Sc", 0.3185, 0.1981, 0.7572], ["O", 0.6556, 0.9624, 0.1241], ["O", 0.2442, 0.6552, 0.3829], ["Ti", 0.4814, 0.5366, 0.2207], ["Ti", 0.8148, 0.917, 0.0544], ["O", 0.1305, 0.4246, 0.5795]]}, "run_times": ["r²SCAN and HSE06 on the channel's crystal in our DFT code (4 atoms): 11 s on 16 vCPUs (Intel Xeon).", "melt and quench of the insulator on the channel with PET-MAD, 10 runs (293 atoms): 1,349 to 1,757 s each on 16 vCPUs (AMD EPYC, Intel Xeon).", "r²SCAN relaxation of the stack in our DFT code, 10 runs (383 atoms): 433 to 1,318 s each on 16 vCPUs (Intel Xeon).", "melt, quench and vibrations of the glass with PET-MAD, on its energy's gradient, 6 runs (116 atoms): 4,211 to 4,891 s each on 4 vCPUs (AMD EPYC).", "r²SCAN relaxation of the glass in our DFT code, 6 runs (116 atoms): 177 to 601 s each on 16 vCPUs (AMD EPYC, Intel Xeon).", "levels of the glass in our DFT code, once with HSE06 and twice with dielectric-dependent PBE0, 6 runs (116 atoms): 321 to 1,067 s each on 16 vCPUs (AMD EPYC, Intel Xeon)."]}